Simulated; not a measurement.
{"fragment": "CH3CH(CH2)CH3", "formula": "C4H9", "covered_by": "Al*, 16 in the cell, or 13.8 a nm²", "abbreviations": {"CH3CH(CH2)CH3": "isobutyl, C4H9"}, "face": "Al₃Sc(111)", "about": "Part of a network of reactions for the thermal atomic layer deposition of Al3Sc on itself. The slab was cut from the crystal at rev-vdW-DF2's lattice (a = 4.094 Å), and is 7.3 Å thick, with its lowest 50% of atoms held and Al and Sc outermost. In rev-vdW-DF2 it had the lowest surface energy of 9 endings of 5 low-index faces that aren't polar, each in its smallest cell, at chemical potentials midway between those of the film's equilibria with its two neighbouring solids. In rev-vdW-DF2's tests of this slab with Cl, CO and an adatom, a finer k-mesh than the energies' moved an energy of adsorption by up to 0.03 eV (2.3%), a wider cell (where the site was the same) by 0.04 eV (2.8%), and more held layers by 0.11 eV (7.6%), where the percentages are of those energies' mean size.", "method": "Plane-wave PAW DFT in our DFT code. rev-vdW-DF2 made the structures and vibrations, from starts that learned potentials proposed, and r²SCAN+rVV10, optB88-vdW and RPBE are single points on those structures. optB88-vdW is close kin to rev-vdW-DF2, so their agreement shows little. RPBE has no dispersion, so it binds large fragments too weakly, to the slab and to each other. A star marks what is adsorbed. Energies are electronic, with no zero-point energy unless they say so. PET-MAD ran with D3 dispersion. The slab is Al48Sc16, with its lowest 32 atoms held, in a cell of 1.16 nm² by 27.5 Å, with a dipole correction. Its k-mesh is 2×2 shifted for structures and 3×3 shifted for energies, which are extrapolated from a Gaussian smearing of 0.2 eV. Each energy had a search for lower electronic states. rev-vdW-DF2's also tested for a magnet, and the other methods have spin only where it found one. In a bond or a structure the slab's atoms are marked (s) and the layer's (l), and z is from the slab's highest atom under the layer alone. Atoms count as bonded within 1.22 times the sum of their covalent radii plus 0.1 Å, and hollows of different stacking aren't told apart. Wavenumbers are with the slab held still, so by the reduced mass the stretch of a bond to one of its atoms is too low, by up to about half where that atom is much the lighter. The layer is held still too, so the stretch of a heavy atom's bond to one of its light atoms can be several times too low. The layer serves as the surface. Its atoms stay near their places in the lowest arrangement found in which all touch the slab, and none of the slab's moves by over about 1.8 Å. Each energy is taken against that layer alone. Whatever the equation names is added to the whole layer. Whether such a layer would form, or last at a process's temperature, isn't tested here.", "the_layer_alone_in_rev-vdW-DF2": {"copies_by_their_bonds": {"Al to 2 Al and 1 Sc": 12, "Al to 3 Al": 4}, "contacts_of_bonding_length_between_copies": {"Al–Al": 48}}, "known_errors": ["Against 9 binding energies of H, O and small molecules on Ru, Rh and Ir, derived from measurements, the mean absolute error was 0.33 eV (29% of the mean size) in rev-vdW-DF2, 0.49 (43%) in r²SCAN+rVV10, 0.33 (29%) in optB88-vdW and 0.29 (25%) in RPBE. In rev-vdW-DF2, all of them were too strong. RPBE's error is mostly that of NH₃ and two alkanes, which it binds too weakly or not at all. In rev-vdW-DF2, 7 differences between them of over 0.2 eV (0.61 on average) were 25% off, and 100% had the right sign. So rev-vdW-DF2 missed our pass mark (0.2 eV and 25%, with differences under 50% off and 85% right in sign). Trends between faces are barely tested. No measured case had a halogen, a precursor or a large ligand, or was on Mo or a compound.", "That check is of clean faces. Among spectators only two values were checked, water's binding among O on Ru and CO's barrier to burning among O on Rh (with 0.44 of a layer, against the measured 0.5), and the mean absolute error was 0.18 eV (20% of the mean size) in rev-vdW-DF2, 0.33 (37%) in r²SCAN+rVV10, 0.18 (21%) in optB88-vdW and 0.27 (30%) in RPBE. These are too few for a pass.", "A lower arrangement may exist. A fragment that is no step's reactant has seldom had such a start.", "Of 161 random states and tops on covered faces, a search twice as long from another seed found one lower by over 0.1 eV for 29 (18%), by 1.12 eV at most, and only a higher one for 25. It found one for 1 of the 2 that had none.", "In 14 random cases with no spin in the narrower cells, VASP's r²SCAN+rVV10 gave the saddles' heights over their two ends within 0.008 eV of this program's on average (1.0% of their mean size), and 0.04 eV at worst."], "search": "The learned potential PET-MAD relaxed 112 starts, and then 64 changes to the lowest. Another learned potential relaxed the lowest again, with more starts. DFT relaxed 5 of the proposed structures.", "reaction": "4 CH4(g) → CH3CH(CH2)CH3* + 3.5 H2(g)", "its_energy_eV": {"covered": {"rev-vdW-DF2": 2.2, "r²SCAN+rVV10": 2.51, "optB88-vdW": 2.12, "RPBE": 3.34, "range": "1.22 eV, 48% of their mean size (0.39 eV without RPBE)", "signs": "agree"}, "clean": {"rev-vdW-DF2": 2.04, "r²SCAN+rVV10": 2.32, "optB88-vdW": 2.01, "RPBE": 3.38}}, "rise_from_the_clean_face_eV": {"rev-vdW-DF2": 0.15, "r²SCAN+rVV10": 0.19, "optB88-vdW": 0.11, "RPBE": -0.04, "range": "0.23 eV, 188% of their mean size (0.08 eV without RPBE)", "signs": "differ, but only by RPBE's"}, "in_rev-vdW-DF2": {"bonded": "C to 1 Al", "bonded_on_the_clean_face": "C to 1 Al and 1 Sc; C to 1 Sc; H to 1 Sc", "bonds_to_the_slab_Å": {"C1–Al(l)": [2.04]}, "own_bonds_Å": {"C1–C4": 1.54, "C4–C6": 1.53, "C4–C10": 1.53}, "bader_charge_e": -0.71, "bader_charges_e": {"C1": -0.63, "C4": 0.08, "C6": 0.02, "C10": 0.03}, "work_function_eV": {"the_layer_alone": 4.29, "with_it": 4.22}, "structure_Å": "C1 0.00 0.00 4.59; H2 -0.06 -1.06 4.90; H3 -1.03 0.40 4.69; C4 0.96 0.77 5.51; H5 1.35 1.66 4.96; C6 2.15 -0.08 5.93; H7 2.87 0.49 6.54; H8 1.82 -0.95 6.52; H9 2.70 -0.48 5.05; C10 0.22 1.31 6.75; H11 -0.60 1.98 6.45; H12 0.90 1.87 7.40; H13 -0.21 0.48 7.33; Al(l) 0.39 0.04 2.58"}, "run_times": ["a search for a fragment's layers with the learned potential PET-MAD (84 atoms): 1,716 s on 16 vCPUs (AMD EPYC).", "anneals by molecular dynamics, and relaxations with a learned potential, and not DFT (80 atoms): 52 s on one shared H100.", "relaxations with a learned potential, and not DFT, 2 runs (80 to 93 atoms): 1 to 20 s each on one shared H100.", "rev-vdW-DF2 relaxation of a slab in our DFT code, 9 runs (80 to 93 atoms): 39 to 390 s each on 16 vCPUs (AMD EPYC, Intel Xeon).", "rev-vdW-DF2 single point on a slab in our DFT code, with a search for lower electronic states, 4 runs (80 to 93 atoms): 17 to 550 s each on 16 vCPUs (AMD EPYC, Intel Xeon).", "a search for a fragment's poses with the learned potential PET-MAD (93 atoms): 555 s on 16 vCPUs (Intel Xeon).", "r²SCAN+rVV10 single point on a slab in our DFT code, with a search for lower electronic states, 2 runs (80 to 93 atoms): 186 to 192 s each on 16 vCPUs (Intel Xeon).", "optB88-vdW single point on a slab in our DFT code, with a search for lower electronic states, 2 runs (80 to 93 atoms): 34 to 52 s each on 16 vCPUs (AMD EPYC, Intel Xeon).", "RPBE single point on a slab in our DFT code, with a search for lower electronic states, 2 runs (80 to 93 atoms): 34 to 86 s each on 16 vCPUs (Intel Xeon).", "rev-vdW-DF2 force constants of an adsorbate by finite differences in our DFT code, 3 runs (93 atoms): 337 to 757 s each on 16 vCPUs (AMD EPYC, Intel Xeon)."]}